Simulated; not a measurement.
{"formula": "C15H15N3O3S", "space_group": "P-1", "property": "refractive index and optical absorption", "method": {"name": "r²SCAN+rVV10 by independent particles, moved to HSE06's gap, without excitons, local fields, phonons or spin–orbit coupling", "program": "dft", "known_error": "In our tests on three crystals of molecules or rare-gas atoms the refractive index was 6 to 9% too high, partly because their relaxed cells are denser than the measured ones."}, "notes": ["Local fields, which are strong in a molecule or a molecular ion, would lower the index most along its bonds, and can halve the birefringence, though they hardly changed a carbonate's.", "The onsets rest on HSE06's gap, which is too narrow in such crystals, and leave out excitons, which lower a real edge and so take back much of that error, or reverse it. In our two tests, that gap lay 0.3 and 0.4 eV above the measured edge of absorption.", "Coordinates of k are in the reciprocal axes of the conventional cell.", "The remaining notes are on the crystal's structure and ground state.", "In a crystal of molecules, the gap in r²SCAN+rVV10 was typically 35 to 45% narrower than by G₀W₀ in our tests."], "values": {"refractive_index_at_long_wavelengths": 1.78, "electronic_permittivity": 3.17, "refractive_index_at_589_nm": 1.83, "refractive_index_at_589_nm_by_polarisation": {"at 45° from c": 1.65, "at 39° from a": 1.87, "at 31° from b": 1.97}, "birefringence_at_long_wavelengths": 0.276, "birefringence_at_589_nm": 0.325, "abbe_number": 20, "onset_of_direct_absorption_at_1_per_μm_eV": 4.19, "onset_above_band_gap_eV": 0.04, "onset_of_direct_absorption_at_10_per_μm_eV": 4.22, "direct_absorption_at_589_nm_per_μm": 0, "efficiency_of_an_ideal_solar_cell_0.5_μm_thick_by_direct_absorption_percent": 0.0}, "structure": {"cell": {"a": 8.477, "b": 8.91, "c": 10.444, "alpha": 74.4, "beta": 83.21, "gamma": 69.2}, "sites": [["C", "2i", 0.0226, 0.3062, 0.4653], ["C", "2i", 0.0206, 0.0917, 0.7901], ["C", "2i", 0.0524, 0.3414, 0.8269], ["C", "2i", 0.091, 0.1393, 0.3066], ["C", "2i", 0.0743, 0.8614, 0.6867], ["C", "2i", 0.1068, 0.1685, 0.8562], ["C", "2i", 0.1396, 0.2197, 0.383], ["C", "2i", 0.1299, 0.4205, 0.8835], ["C", "2i", 0.1442, 0.686, 0.5308], ["C", "2i", 0.1926, 0.7717, 0.6039], ["C", "2i", 0.2379, 0.0755, 0.9447], ["C", "2i", 0.2586, 0.3277, 0.9731], ["C", "2i", 0.3117, 0.1558, 0.0038], ["C", "2i", 0.4631, 0.7653, 0.4171], ["C", "2i", 0.4894, 0.4404, 0.2038], ["H", "2i", 0.0499, 0.5873, 0.2412], ["H", "2i", 0.0609, 0.3672, 0.5267], ["H", "2i", 0.089, 0.5545, 0.8591], ["H", "2i", 0.1793, 0.0777, 0.2385], ["H", "2i", 0.2695, 0.2151, 0.3769], ["H", "2i", 0.2448, 0.9054, 0.7814], ["H", "2i", 0.2357, 0.616, 0.4682], ["H", "2i", 0.2792, 0.9411, 0.9704], ["H", "2i", 0.2945, 0.6633, 0.1878], ["H", "2i", 0.3167, 0.3894, 0.0194], ["H", "2i", 0.3892, 0.6149, 0.0376], ["H", "2i", 0.4106, 0.084, 0.075], ["H", "2i", 0.3652, 0.8654, 0.3563], ["H", "2i", 0.4181, 0.2098, 0.5982], ["H", "2i", 0.4781, 0.6462, 0.3987], ["O", "2i", 0.1285, 0.84, 0.2412], ["O", "2i", 0.4031, 0.6574, 0.8558], ["O", "2i", 0.4146, 0.9139, 0.612], ["N", "2i", 0.1201, 0.9456, 0.7626], ["N", "2i", 0.3837, 0.5857, 0.1393], ["N", "2i", 0.4702, 0.4068, 0.3415], ["S", "2i", 0.4068, 0.7651, 0.5851]], "relaxed_in": "r²SCAN+rVV10", "starting_structure": "a measured one from the Crystallography Open Database"}, "ground_state": {"method": "r²SCAN+rVV10", "program": "dft", "energy_above_hull_meV_per_atom": 220, "magnetic_order": "none"}, "notes_on_the_results": {"notes": ["Every transition is moved up by 0.77 eV, which makes the least direct gap 4.19 eV, as in HSE06. The band gap in HSE06 is 4.15 eV, and without phonons nothing is absorbed between the two.", "The transition across r²SCAN+rVV10's least direct gap, at the zone-boundary point k = (0, 0.5, 0.5), is forbidden or nearly so: its Kane energy 2|p|²/m is under 0.01 eV. The first transition at that point whose mean Kane energy is 1 eV or more lies 0.04 eV higher. But absorption is strong just above that gap, so the transition across the least direct gap doesn't describe the edge.", "Some polarisation reaches 1 per μm at 4.19 eV, and at 4.46 eV all of them do, a spread of 0.27 eV. The first polarisation lies at 22° from b and the last at 52° from c, 89° apart.", "Up to 11 eV, the mean ε₂, smoothed by 0.1 eV, has peaks of 3.0 at 4.5 eV, 2.6 at 5.0 eV, 3.1 at 5.9 eV and 3.3 at 6.5 eV.", "The remaining notes are on the crystal's structure and ground state.", "Its volume ends 6% smaller than in the measured structure from which it began. The calculation leaves out thermal and zero-point expansion."]}, "run_times": {"this_property": ["HSE06 single point with band energies (74 atoms, 8 k-points, bands at 5 k-points): 43 s on 32 vCPUs (Intel Xeon).", "r²SCAN+rVV10 single point with independent-particle optics (74 atoms, 36 k-points, 289 bands, k·p interpolation between the k-points): 2.6 min on 16 vCPUs (Intel Xeon).", "r²SCAN+rVV10 single point with independent-particle optics (74 atoms, 36 k-points, 1 k-point for the optics, 103 empty bands): 91 s on 16 vCPUs (Intel Xeon).", "Together these used 89 vCPU-minutes."]}}